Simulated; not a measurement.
{"formula": "MgRuSn4", "space_group": "I4/mcm", "property": "pair of antisites", "of": {"defect": "Mg and Sn on each other's sites", "charge": 0}, "method": {"name": "r²SCAN supercell, relaxed in a fixed cell", "program": "dft", "known_error": "It wasn't checked against measurement; in our tests larger cells changed it by up to 0.52 eV, and may change it by more where the two atoms aren't neighbours or leave their sites."}, "notes": ["Two nearby atoms of unlike elements, from among Mg, Ru and Sn, were exchanged in a supercell of 48 atoms that repeats every 9.6 Å, and all atoms were relaxed in the fixed cell.", "The values leave out spin–orbit coupling."], "values": {"energy_to_exchange_two_nearby_atoms_eV": 1.18}, "structure": {"cell": {"a": 6.779, "c": 11.301}, "sites": [["Mg", "4c", 0, 0, 0], ["Ru", "4a", 0, 0, 0.25], ["Sn", "16l", 0.1546, 0.6546, 0.1398]], "relaxed_in": "r²SCAN", "starting_structure": "a measured one from the Crystallography Open Database"}, "ground_state": {"method": "r²SCAN", "program": "dft", "energy_above_hull_meV_per_atom": 0, "magnetic_order": "none"}, "notes_on_the_results": {"notes": ["The cheapest pair is Mg–Sn (3.01 Å), whose exchange takes 1.18 eV.", "The mean distance to the atoms that were nearest to each site goes from 2.98 to 3.02 Å with Sn on Mg's site (2 Ru, 1 Mg and 7 Sn, which end at 2.78 to 3.21 Å) and from 2.99 to 2.97 Å with Mg on Sn's site (4 Sn, 1 Mg and 2 Ru, which end at 2.80 to 3.23 Å).", "A learned potential (PET-OMat) gave DFT its first guess, and found no other low minimum by pushing the atoms around this pair, leaving aside any in which it goes back. Further pairs were relaxed only with that potential, which puts Mg–Ru (2.83 Å) and Ru–Sn (2.85 Å) higher, though it can misrank them."]}, "run_times": {"this_property": ["The learned potential PET-OMat, relaxations of a supercell with an antisite pair (48 atoms, 3 defect positions): 33 s on 16 vCPUs (AMD EPYC).", "r²SCAN relaxation in a fixed cell, 2 runs (48 atoms, 3×3×3 k-mesh): 67 s (4 steps) and 92 s (5 steps) on 16 vCPUs (AMD EPYC).", "r²SCAN single point, 4 runs: from 9 s (12 atoms, 600 k-points) to 3.5 min (48 atoms, 150 k-points) on 16 vCPUs (AMD EPYC), summing to 8.3 min.", "r²SCAN single point (12 atoms, 108 k-points): 10 s on 4 vCPUs (AMD EPYC).", "Together these used 3.1 vCPU-hours.", "Its runs, timed or not, include those on the perfect crystal."]}}